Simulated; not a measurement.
{"formula": "Sc4OsGa3", "space_group": "P4/mmm", "property": "optical response and colour of a metal", "method": {"name": "r²SCAN", "program": "dft", "known_error": "In our tests on 21 metals, its reflectance near 633 nm missed the measured one by 4 percentage points in the median, but by 19 to 28 in copper, TiN and AuAl₂, and in an earlier test by 38 in VN."}, "notes": ["The spectrum is that of independent particles, without local fields or spin–orbit coupling. The free electrons' damping isn't calculated, but taken as 0.1 eV. The transitions between bands are smeared by 0.1 eV, and their lifetimes, which would smooth peaks and dips, are left out.", "A reflectance is a flat surface's at normal incidence, and the colour is that of its mirror reflection in daylight. They and ε are means over polarisations. The film is free-standing and has that mean ε, and the sunlight is AM1.5G. The sphere is far smaller than the wavelength, and a value for a range is a mean over photon energy.", "The lowest plasmon is taken as the first energy at which ε₁ rises through zero with an ε₂ under 2, or under 5 if that zero is sharp. The strongest peak of energy loss can lie far higher. Over 8 eV ε₁ often grazes zero, so the plasmon can be many eV wide, and another zero could have counted. Its energy hasn't been tested against measurement."], "structure": {"cell": {"a": 3.296, "c": 13.341}, "sites": [["Sc", "2g", 0, 0, 0.1129], ["Sc", "2g", 0, 0, 0.3692], ["Os", "1c", 0.5, 0.5, 0], ["Ga", "1d", 0.5, 0.5, 0.5], ["Ga", "2h", 0.5, 0.5, 0.2388]], "relaxed_in": "r²SCAN", "starting_structure": "a calculated one from the Alexandria database"}, "values": {"unscreened_plasma_energy_of_free_electrons_eV": 3.34, "least_unscreened_plasma_energy_over_polarisations_eV": 3.08, "polarisation_of_plasmon_and_onset": "across c", "lowest_plasmon_eV": 14.37, "interband_onset_eV": null, "reflectance_percent": {"450 nm": 56, "550 nm": 56, "633 nm": 57, "650 nm": 57}, "permittivity_at_633_nm": {"ε1": 6.8, "ε2": 30}, "interband_ε2": {"0.5 eV": 12, "0.75 eV": 6.4, "1 eV": 14, "1.25 eV": 23, "1.5 eV": 30, "2 eV": 29, "3 eV": 18, "5 eV": 11}, "colour_CIELAB": {"L*": 80, "a*": 0, "b*": 0, "C*": 0}, "sunlight_absorbed_by_an_opaque_piece_percent": 46, "daylight_through_a_10_nm_film_percent": 16, "width_of_hyperbolic_range_eV": 0.0, "absorption_of_a_small_sphere_in_water_um2_per_um3": {"400 to 700 nm": 11, "700 to 1350 nm": 2.8}, "mean_interband_ε2_from_800_to_2500_nm": 16}, "ground_state": {"method": "r²SCAN", "program": "dft", "energy_above_hull_meV_per_atom": 10, "magnetic_order": "none"}, "notes_on_the_results": {"notes": ["The free electrons' plasma energy is 3.34 eV (3.5 across c and 3.1 along c). The plasmon is given for light polarised across c, where the crystal conducts best. That polarisation's ε₁ first rises through zero at 0.67 eV, but with an ε₂ of 7.8 that is too damped to count as a plasmon. The lowest zero that is sharp, or has little loss, is the plasmon at 14.37 eV.", "Up to 8 eV, the mean ε₂ of the transitions between bands has a local peak of 32 at 1.7 eV. For light polarised across c, the ε₂ of the transitions between bands is already over 1 at 0.3 eV, the lowest energy that is looked at, so no onset is given. A clear window, in which it stays under 1 just above the plasmon, is looked for only where the plasmon lies under 5 eV.", "At 633 nm, depending on the polarisation, it reflects 58% across c and 55% along c, a contrast of 2 points by the unrounded values.", "Between 0.5 and 5 eV, a small sphere of it in water absorbs with its most prominent peak at 0.65 eV, where its cross-section for each volume is 7.4 μm² per μm³ and ε is −2.4 + 8.3i for the polarisation that absorbs most. By 5 eV that cross-section has risen further, to 50. The sphere's plasmon needs ε₁ near −3.5 and a small ε₂.", "From 2.69 eV to 2.89 eV, ε₁ is negative for one polarisation and positive for another, and that is the widest of several such stretches. But to count as hyperbolic it has to be larger in size than ε₂ in both, and no such range is 0.05 eV wide. Within that stretch it comes nearest at 2.80 eV, where ε is −3.6 + 21i across c and 0.17 + 19i along c."]}, "run_times": {"this_property": ["r²SCAN single point with independent-particle optics (8 atoms, 392 k-points, 119 bands, k·p interpolation between the k-points): 2.6 min on 4 vCPUs (Intel Xeon)."]}}